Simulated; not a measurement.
{"formula": "NbC", "space_group": "Fm-3m", "property": "sound speeds, the Debye temperature, and rough estimates of the thermal conductivity", "method": {"name": "Christoffel's equation for sound, starting from the crystal as relaxed in r²SCAN", "program": "VASP 6.6.1", "run_in": "r²SCAN", "by_quantity": ["Debye temperature, longitudinal speed of sound, transverse speed of sound: r²SCAN, from the elastic constants"], "in_general": "The elastic constants, from strained cells in the ground state's own method, give the speeds and the Debye temperature. Cahill's model gives the conductivity of a glass, and Slack's formula a rough one for the crystal, with no scattering calculated and the anharmonicity guessed from Poisson's ratio. In our test on 51 measured crystals, with r²SCAN's elastic constants, Slack's was typically off by a factor of 2.6, either way. The ground state's own program gives the stresses. Our own scripts fit the elastic constants to them, and apply the published formulas."}, "structure": {"cell": {"a": 4.482}, "sites": [["Nb", "4a", 0, 0, 0], ["C", "4b", 0.5, 0.5, 0.5]], "relaxed_in": "r²SCAN", "starting_structure": "a measured one from the Crystallography Open Database"}, "values": {"longitudinal_sound_speed_of_a_polycrystal_in_km/s": 8.79, "shear_sound_speed_of_a_polycrystal_in_km/s": 5.27, "Debye_mean_of_the_sound_speeds_in_km/s": 5.8, "highest_sound_speed_in_any_direction_in_km/s": 9.36, "lowest_sound_speed_in_any_direction_in_km/s": 4.85, "acoustic_impedance_of_a_polycrystal_in_MRayl": 68.1, "Debye_temperature_from_the_elastic_constants_in_K": 771, "least_lattice_thermal_conductivity_at_300_K_by_Cahill's_model_in_W/(m_K)": 1.52, "lattice_thermal_conductivity_at_300_K_by_Slack's_formula_in_W/(m_K)": null}, "notes_on_the_results": {"notes": ["Sound, from the elastic constants by VASP's r²SCAN: in a polycrystal 8.79 km/s lengthwise and 5.27 in shear, from a bulk modulus of 312 GPa, a shear modulus of 215 GPa and a density of 7.74 g/cm³. Its acoustic impedance is 68.1 MRayl.", "The three waves' speeds in km/s are 9.36, 4.85 and 4.85 along a. Over all directions they range from 4.85 to 9.36.", "Debye temperature: 771 K, from a mean speed of 5.80 km/s, which is over the single crystal's directions and weights the slowest waves most.", "Cahill's model gives 1.52 W/(m K) at 300 K for the conductivity that its lattice would have as a glass, which is roughly the least that it could have.", "In r²SCAN it is a metal, whose electrons carry and scatter heat, so Slack's estimate is left out."]}, "run_times": {"this_calculation": ["The learned potential PET-OMat, finite-difference Hessian to precondition DFT's relaxation, 2 runs (2 atoms): 1 s each on 4 vCPUs (AMD EPYC).", "VASP, r²SCAN relaxation in a fixed cell for the elastic constants, 2 runs (2 atoms, 26×26×26 k-mesh, 1 step): 2.4 to 2.8 min each on 16 vCPUs (Intel Xeon).", "Together these used 83 vCPU-minutes."]}}